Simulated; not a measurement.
{"formula": "GaAl2N3", "space_group": "Cc", "property": "point defect", "of": {"defect": "Fe on Ga's site"}, "method": {"name": "HSE06 supercell at one k-point, with the atoms held where r²SCAN left them after a search in PBEsol, and corrected for its size", "program": "VASP 6.6.1, with our DFT code for the band gap and the permittivities, and pydefect 0.10.1 for the correction", "known_error": "Twelve levels of V to Ni in five semiconductors, none an oxide or halide, lay 0.2 eV too near the valence band on average and up to 0.75."}, "notes": ["Charges from +3 to −3 were calculated, in a supercell of 96 atoms whose images lie 10.8 Å apart. There, at one mean-value k-point, away from Γ, VASP relaxed 35 defect structures with PBEsol, and then, with r²SCAN, the best at each charge that the defect held. A relaxation stops, often at its first step in the second functional, once it is predicted to gain under 4 meV more in the first or 8 meV in the second, and that gain is counted. One that runs out of steps may have up to 50 meV left. The size correction (after Kumagai and Oba) uses a static permittivity of 8.5 to 8.6 by axis.", "VASP then ran HSE06 on five of the defect's structures and on the perfect cell, with the atoms held. Those are the states that were stable in r²SCAN or might become so, with any other spin that lay lowest in PBEsol but that neither of the two could hold, and the hybrid hasn't tested any other charge. The valence-band top is the perfect cell's highest level, moved by r²SCAN's step from its k-point to the true top, and the gap of 4.6 eV is HSE06's by our DFT code.", "Where Fe has a partly filled d or f shell, its levels are less sure, since its structures and spins come from semilocal functionals, and a hybrid too can misplace such a shell.", "Only the nearest neighbours are listed, so longer bonds may be left out.", "The remaining notes are on the crystal's structure and ground state.", "The gap in r²SCAN is typically 20 to 30% too narrow, by our tests."], "caution": "Some of these results are doubtful; see the notes after them.", "values": {"host_band_gap_eV": 4.57, "stable_charges": [1, 0, -1], "transition_levels": [{"charges": "+1/0", "above_valence_band_eV": 0.29, "below_conduction_band_eV": 4.28}, {"charges": "0/-1", "above_valence_band_eV": 3.19, "below_conduction_band_eV": 1.37}]}, "structure": {"cell": {"a": 5.403, "b": 9.359, "c": 5.404, "beta": 109.48}, "sites": [["Ga", "4a", 0, 0.0844, 0], ["Al", "4a", 0, 0.2512, 0.4998], ["Al", "4a", 0.4993, 0.0831, 0.4998], ["N", "4a", 0.3692, 0.4123, 0.118], ["N", "4a", 0.3716, 0.245, 0.6281], ["N", "4a", 0.3837, 0.083, 0.1286]], "relaxed_in": "r²SCAN", "starting_structure": "a calculated one from the Alexandria database"}, "ground_state": {"method": "r²SCAN", "program": "our DFT code", "energy_above_hull_meV_per_atom": 18, "magnetic_order": "none"}, "notes_on_the_results": {"notes": ["As the Fermi level rises through the gap, the defect's charge goes from +1 to 0, then −1. (+1/0) lies 0.29 eV above the valence-band top and 4.28 eV below the conduction-band bottom. (0/−1) lies 3.19 eV above the valence-band top and 1.37 eV below the conduction-band bottom.", "Counting from the valence-band top, the study from r²SCAN's energies, in the same gap, has (+2/+1) at 0.33 eV; (+1/0) at 0.89 eV; (0/−1) at 3.61 eV.", "At a charge of −1, with four unpaired electrons and 95% of the atoms' spin on one Fe, it has 4 N at 2.02 to 2.05 Å, where Ga had 4 N at 1.95 Å. At a charge of 0, with five unpaired electrons and 87% of the atoms' spin on one Fe, it has 4 N at 1.97 Å, where Ga had 4 N at 1.95 Å. At a charge of +1, with four unpaired electrons and 90% of the atoms' spin on one Fe, it has 4 N at 1.89 to 1.93 Å, where Ga had 4 N at 1.95 Å.", "HSE06 often makes so wide a gap too narrow, by a few tenths of an eV or, in the widest, by over 2 eV, so levels may lie further from one edge or both than is given, and one just inside the true gap may be missed.", "The remaining notes are on the crystal's structure and ground state.", "Another structure of this formula, one from the Materials Project in space group Cm, lies 12 meV per atom below the crystal."]}, "run_times": {"this_property": ["Our DFT code, r²SCAN single point (12 atoms, 80 k-points): 8 s on 4 vCPUs (AMD EPYC).", "Our DFT code, HSE06 single point with band energies (12 atoms, 36 k-points, bands at 1 k-point): 21 s on 16 vCPUs (AMD EPYC).", "Our DFT code, r²SCAN single point with band energies (12 atoms, 135 k-points, bands at 4 k-points): 12 s on 4 vCPUs (AMD EPYC).", "Our DFT code, r²SCAN DFPT Γ-point phonons, permittivity and Born charges with their ground state (12 atoms, 80 k-points, further k-points of its own for the field's response): 26 s on 16 vCPUs (AMD EPYC).", "pydefect, finite-size charge corrections, 42 runs: 2 to 3 s each on 4 vCPUs, summing to 94 s.", "Its runs, timed or not, include those on the perfect crystal, and the semilocal search for the defect's structures."]}}